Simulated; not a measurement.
{"formula": "Li3Mg2F7", "space_group": "Cmc2_1", "property": "refractive index and optical absorption", "method": {"name": "r²SCAN by independent particles, moved to HSE06's gap, without excitons, local fields, phonons or spin–orbit coupling", "program": "dft", "known_error": "In our tests on 54 crystals with direct gaps over 1.2 eV, it missed the refractive index measured below the gap by 3% on average, while Abbe numbers were about a quarter too high, and absorption near the edge was often only half the measured."}, "notes": ["The onsets rest on HSE06's gap, which is too narrow in such halides, and leave out excitons, which lower a real edge and so take back part of that error. In our tests on five, that gap lay from 1.5 eV under the measured edge of absorption to 0.3 above it.", "The remaining notes are on the crystal's structure and ground state.", "The gap of a halide in r²SCAN is typically 25 to 35% too narrow, by our tests."], "structure": {"cell": {"a": 17.777, "b": 5.07, "c": 5.194}, "sites": [["Li", "4a", 0, 0.2484, 0], ["Li", "8b", 0.2031, 0.2738, 0.0788], ["Mg", "8b", 0.1048, 0.2476, 0.5297], ["F", "4a", 0, 0.1173, 0.6036], ["F", "8b", 0.0758, 0.4194, 0.2037], ["F", "8b", 0.1349, 0.0806, 0.8527], ["F", "8b", 0.2074, 0.3757, 0.453]], "relaxed_in": "r²SCAN", "starting_structure": "a calculated one from the Alexandria database"}, "values": {"refractive_index_at_long_wavelengths": 1.37, "electronic_permittivity": 1.88, "refractive_index_at_589_nm": 1.38, "birefringence_at_long_wavelengths": 0.0, "birefringence_at_589_nm": 0.0, "abbe_number": 130, "onset_of_direct_absorption_at_1_per_μm_eV": 10.0, "onset_above_band_gap_eV": 0.06, "onset_of_direct_absorption_at_10_per_μm_eV": 10.39, "direct_absorption_at_589_nm_per_μm": 0, "efficiency_of_an_ideal_solar_cell_0.5_μm_thick_by_direct_absorption_percent": 0.0}, "ground_state": {"method": "r²SCAN", "program": "dft", "energy_above_hull_meV_per_atom": 35, "magnetic_order": "none"}, "notes_on_the_results": {"notes": ["Every transition is moved up by 1.37 eV, which makes the least direct gap 9.94 eV, as in HSE06. That is also its band gap.", "The transition across r²SCAN's least direct gap, at Γ, is allowed: its Kane energy 2|p|²/m is 1.65 eV, as a mean over polarisations (4.9 along a, 0.00 along b and 0.00 along c). Another strong transition lies only 0.12 eV higher, and isn't counted.", "Some polarisation reaches 1 per μm at 9.94 eV, and at 10.06 eV all of them do, a spread of 0.12 eV. By axis, it is first reached at 9.94 eV along a, 10.06 eV along b and 10.04 eV along c.", "Up to 17 eV, the mean ε₂, smoothed by 0.1 eV, has a peak of 1.5 at 14.9 eV."]}, "run_times": {"this_property": ["HSE06 single point with band energies (24 atoms, 36 k-points, bands at 3 k-points): 45 s on 16 vCPUs (Intel Xeon).", "r²SCAN single point with independent-particle optics (24 atoms, 72 k-points, 150 bands, k·p interpolation between the k-points): 84 s on 4 vCPUs (Intel Xeon).", "r²SCAN single point with independent-particle optics (24 atoms, 72 k-points, 1 k-point for the optics, 52 empty bands): 40 s on 4 vCPUs (Intel Xeon).", "Together these used 20 vCPU-minutes."]}}